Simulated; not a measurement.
{"formula": "Ce7Ni3", "space_group": "P6_3mc", "property": "the elastic constants, and the bulk, shear and Young's moduli", "method": {"name": "small strains, starting from the crystal as relaxed in r²SCAN+D4", "program": "our DFT code", "run_in": "r²SCAN+D4", "as_run": ["Our DFT code strained the relaxed crystal, in r²SCAN+D4."], "in_general": "The cell is strained slightly along each independent direction, its atoms are relaxed, and the elastic constants are read from the stresses, in the ground state's own method and magnetic order. The moduli are Hill's means for a dense polycrystal at 0 K. They say how a perfect crystal gives at first, and nothing of when it yields or breaks. Our DFT code, VASP or ABINIT gives the forces and stresses, and our own scripts fit the constants to them. Outside our DFT code they also relax the atoms, and they correct VASP's stress for its cutoff."}, "notes": ["Our DFT code strained the relaxed crystal, in r²SCAN+D4."], "structure": {"cell": {"a": 9.608, "c": 6.085}, "sites": [["Ce", "2b", "1/3", "2/3", 0], ["Ce", "6c", 0.1274, 0.8726, 0.2017], ["Ce", "6c", 0.4588, 0.5412, 0.4899], ["Ni", "6c", 0.1877, 0.8123, 0.7428]], "relaxed_in": "r²SCAN+D4", "starting_structure": "a measured one from the Crystallography Open Database"}, "values": {"bulk_modulus_in_GPa": null, "shear_modulus_in_GPa": null, "Young's_modulus_in_GPa": null}, "notes_on_the_results": {"notes": ["Stiffness: no result. A strained cell's electrons did not reach self-consistency."]}, "run_times": {"this_calculation": ["Our DFT code, r²SCAN+D4 relaxation in a fixed cell for the elastic constants, with its SCF unconverged, 6 runs (20 atoms, 539 k-points, spin-polarised): 18 to 79 min each on 32 vCPUs, summing to 3.4 h."]}}